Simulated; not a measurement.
{"formula": "C6H12PON3", "space_group": "R3m", "property": "orbital make-up of the electronic states", "method": {"name": "r²SCAN+rVV10, with Löwdin's projections of the states", "program": "our DFT code", "known_error": "In our tests on 61 crystals, our DFT code and VASP agreed within 0.05 eV on a centre and 1 point on a share nine times in ten, but another choice of orbitals often changes a share by 10 to 60% of itself, and typically moves a centre by 0.1 eV, or by 0.3 for an early metal's d and 0.7 for a metal's p."}, "notes": ["Our DFT code projects the states on free atoms' orbitals, made orthogonal by Löwdin's method, and our own script averages over energy, so counts and shares are approximate.", "A shell's centre is the mean energy of the middle 80% of its filled states, over all its element's atoms, and its marks are the means around their 10% and 90% points. Its count includes its share of the bonds, so a formally empty shell has one too.", "What a shell has below the lowest energy that is counted, as in the 2s bands of N, O and F, is left out, so its count can be short.", "Energies are from the valence-band top, and states are counted down to −12 eV. A shell may have gaps between its marks, so its centre is a mean and needn't be a level. Weight in a distant band can pull a mark far out, and the centre too.", "The shares of the highest filled and the lowest empty state are means over any states that are degenerate with them. Those within 0.3 eV can differ, since a flatter band nearby can outweigh that state.", "The rest of the states lies in shells that aren't named, such as most elements' outer s, or in no orbital, as between the atoms.", "The remaining notes are on the crystal's structure and ground state.", "In a crystal of molecules, the gap in r²SCAN+rVV10 was typically 35 to 45% narrower than by G₀W₀ in our tests."], "values": {"filled_shells": {"C 2p": {"electrons_per_atom": 2.9, "centre_eV": -6.07, "lower_mark_eV": -9.1, "upper_mark_eV": -3.9}, "H 1s": {"electrons_per_atom": 0.6, "centre_eV": -5.98, "lower_mark_eV": -9.3, "upper_mark_eV": -3.9}, "P 3p": {"electrons_per_atom": 1.7, "centre_eV": -5.52, "lower_mark_eV": -8.3, "upper_mark_eV": -1.8}, "O 2p": {"electrons_per_atom": 5.0, "centre_eV": -3.47, "lower_mark_eV": -5.9, "upper_mark_eV": -2.0}, "N 2p": {"electrons_per_atom": 3.3, "centre_eV": -4.28, "lower_mark_eV": -8.6, "upper_mark_eV": -0.3}}, "shares_within_0.3_eV_of_the_valence_band_top_percent": {"N 2p": 69, "C 2p": 9, "O 2p": 6, "H 1s": 5, "P 3p": 5, "the rest": 6}, "shares_within_0.3_eV_of_the_conduction_band_bottom_percent": {"P 3p": 29, "C 2p": 15, "H 1s": 13, "N 2p": 9, "O 2p": 3, "the rest": 32}, "shares_of_the_highest_filled_state_percent": {"N 2p": 69, "C 2p": 10, "O 2p": 6, "P 3p": 5, "H 1s": 3, "the rest": 6}, "shares_of_the_lowest_empty_state_percent": {"P 3p": 29, "C 2p": 16, "H 1s": 13, "N 2p": 8, "O 2p": 3, "the rest": 31}}, "structure": {"cell": {"a": 9.167, "c": 7.276}, "sites": [["C", "9b", 0.0866, 0.9134, 0], ["C", "9b", 0.2315, 0.7685, 0.4043], ["H", "9b", 0.0856, 0.9144, 0.1501], ["H", "9b", 0.1516, 0.8484, 0.9501], ["H", "18c", 0.0989, 0.3922, 0.364], ["P", "3a", 0, 0, 0.6214], ["O", "3a", 0, 0, 0.4158], ["N", "9b", 0.2438, 0.7562, 0.6055]], "relaxed_in": "r²SCAN+rVV10", "starting_structure": "a measured one from the Crystallography Open Database"}, "ground_state": {"method": "r²SCAN+rVV10", "program": "our DFT code", "energy_above_hull_meV_per_atom": 225, "magnetic_order": "none"}, "run_times": {"this_property": ["Our DFT code, r²SCAN+rVV10 single point with density of states (23 atoms, 5×5×5 k-mesh, 11×11×11 k-mesh for the density of states): 14 s on 16 vCPUs (Intel Xeon)."]}}